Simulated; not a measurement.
{"formula": "TaMn2", "space_group": "P6_3/mmc", "property": "relaxed structure and ground state", "method": {"name": "BEEF-vdW", "program": "VASP 6.6.1", "in_general": "The crystal is relaxed with density functional theory in VASP, a plane-wave PAW code, using BEEF-vdW, a nonlocal van der Waals functional that was trained on molecules, solids and surfaces, with spin. DFT starts from a learned potential's guess (PET-MAD or PET-OMat) where that lies near the starting structure, and from the starting structure too where the guess goes far. A few collinear magnetic orders are tried wherever a moment survives, and the relaxation keeps the starting symmetry unless such an order lowers it. All this is at 0 K, for perfectly ordered crystals, without zero-point energy, spin–orbit coupling or a Hubbard U. VASP gives the energies, forces and stresses, and our own optimiser moves the atoms and the cell, with the stress corrected for the finite cutoff."}, "values": {"volume_Å3_per_atom": 13.39, "density_g_per_cm3": 12.02, "formation_energy_eV_per_atom": -0.227, "band_gap_eV": 0.0, "magnetic_order": "antiferromagnetic", "net_spin_moment_μB_per_formula_unit": 0.0, "largest_atomic_spin_moment_μB": 1.24}, "structure": {"cell": {"a": 4.829, "c": 7.953}, "sites": [["Ta", "4f", "1/3", "2/3", 0.0645], ["Mn", "2a", 0, 0, 0], ["Mn", "6h", 0.8287, 0.6574, 0.25]], "relaxed_in": "BEEF-vdW", "starting_structure": "a calculated one from the Materials Project", "before_relaxation": {"space_group": "P6_3/mmc", "cell": {"a": 4.952, "c": 7.869}, "sites": [["Ta", "4f", "1/3", "2/3", 0.0603], ["Mn", "2a", 0, 0, 0], ["Mn", "6h", 0.8301, 0.6602, 0.25]]}}, "notes_on_the_results": {"notes": ["Relaxed TaMn₂: space group P6_3/mmc, 12 atoms in the primitive cell, 13.39 Å³ per atom, 12.02 g/cm³", "Neighbours: Ta has 12 Mn (6 at 2.83, 3 at 2.84 and 3 at 2.85 Å) and 4 Ta (1 at 2.95 and 3 at 2.97 Å). Mn1 has 6 Mn at 2.45 Å and 6 Ta at 2.84 Å [icosahedron]. Mn2 has 6 Mn (2 at 2.35, 2 at 2.45 and 2 at 2.48 Å) and 6 Ta (4 at 2.83 and 2 at 2.85 Å) [icosahedron].", "Formation energy: −0.227 eV per atom, from bcc Ta (space group Im-3m) and α-Mn (space group I-43m, taken as ferrimagnetic, unlike the real metal).", "Magnetism: antiferromagnetic, with no net moment. Spins are opposed in 2/3 of the Mn2–Mn2 pairs at 2.35 Å and in none of the Mn1–Mn2 pairs at 2.45 Å. The moments within atomic spheres, whose radii are about 0.4 of each atom's shortest bond and so grow with it, are Ta ±0.05; Mn1 ±1.14; Mn2 ±1.24 and ±1.11 μB.", "This is the lowest state found from 31 collinear starts. On the structure relaxed from parallel spins, rougher runs with fewer k-points give the states these energies in meV per Mn, by the share of pairs that are opposed: this order (2/3 of Mn2–Mn2 at 2.37 Å, none of Mn1–Mn2 at 2.44 Å and none of Mn1–Mn1 at 3.95 Å), −12.1; none of Mn2–Mn2 at 2.37 Å, half of Mn1–Mn2 at 2.44 Å and none of Mn1–Mn1 at 3.95 Å, −2.0; parallel, 0. With each relaxed and with the full k-points, this state lies 17.2 meV per Mn below parallel spins. The list leaves out further states, from +6.0 up.", "This order strains the crystal by up to 0.5% and shifts atoms by up to 0.02 Å, which is averaged out in the structure above.", "Band gap (BEEF-vdW): none, so it is a metal. The density of states at the Fermi level, averaged over about 0.1 eV, is 1.03 per eV per atom."]}, "run_times": {"this_calculation": ["VASP, BEEF-vdW single point, 30 runs (12 atoms): from 75 s (196 k-points, light settings) to 1.7 h (196 k-points, spin-polarised, light settings) on 16 vCPUs, summing to 11 h.", "VASP, BEEF-vdW single point, 8 runs (24 atoms, spin-polarised): from 13 min (96 k-points, light settings) to 35 min (160 k-points) on 32 vCPUs, summing to 2.9 h.", "The learned potential PET-OMat, finite-difference Hessian to precondition DFT's relaxation, 3 runs: from 9 s (12 atoms) to 14 s (24 atoms) on 4 vCPUs (AMD EPYC), summing to 37 s.", "VASP, BEEF-vdW relaxation (12 atoms, 144 k-points, spin-polarised, 5 steps): 29 min on 16 vCPUs (AMD EPYC).", "VASP, BEEF-vdW relaxation, 2 runs (24 atoms, spin-polarised): 58 min (60 k-points, 6 steps) and 2.7 h (54 k-points, 11 steps) on 32 vCPUs (Intel Xeon).", "VASP, BEEF-vdW single point, with its SCF unconverged (12 atoms, 196 k-points, spin-polarised, light settings): 70 min on 16 vCPUs (Intel Xeon).", "VASP, check of an input that wasn't run, unfinished: 2 s on 16 vCPUs (AMD EPYC).", "VASP, BEEF-vdW single point with band energies (24 atoms, 160 k-points, bands at 102 k-points, spin-polarised): 77 min on 32 vCPUs (AMD EPYC).", "Together these used 455 vCPU-hours."]}}